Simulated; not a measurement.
{"formula": "Cs4RbU3O12", "space_group": "Im-3m", "property": "orbital make-up of the electronic states", "method": {"name": "r²SCAN, with Löwdin's projections of the states", "program": "our DFT code", "known_error": "In our tests on 61 crystals, our DFT code and VASP agreed within 0.05 eV on a centre and 1 point on a share nine times in ten, but another choice of orbitals often changes a share by 10 to 60% of itself, and typically moves a centre by 0.1 eV, or by 0.3 for an early metal's d and 0.7 for a metal's p."}, "notes": ["Our DFT code projects the states on free atoms' orbitals, made orthogonal by Löwdin's method, and our own script averages over energy, so counts and shares are approximate.", "A shell's centre is the mean energy of the middle 80% of its filled states, over all its element's atoms, and its marks are the means around their 10% and 90% points. Its count includes its share of the bonds, so a formally empty shell has one too.", "What a shell has below the lowest energy that is counted, as in the 2s bands of N, O and F, is left out, so its count can be short.", "Energies are from the Fermi level, and states are counted down to −12 eV, or −17 for Cs 5p and Rb 4p. A shell may have gaps between its marks, so its centre is a mean and needn't be a level. Weight in a distant band can pull a mark far out, and the centre too.", "In reality the 5f states of U are much changed by spin–orbit coupling and by correlation, which are left out, so their figures are only a rough guide.", "Densities of states are of both spins, and are converged to about 5%, except beside narrow peaks and in dips. Those at the Fermi level are averaged over about 0.1 eV, so beside a steep edge they take in its tail.", "The empty d shells of Cs and Rb aren't projected on, though those of Ca, Sr and Ba are. So the other atoms' figures take in part of that weight, and can read up to about a fifth higher than they would beside one of those three.", "The rest of the states lies in shells that aren't named, such as most elements' outer s, or in no orbital, as between the atoms. Most metals' empty p shells aren't projected on, so their neighbours' counts and shares take in part of that weight.", "The d shell of U is wide enough to take in part of the neighbours' states, so its weight in the filled states and at the Fermi level can be too high.", "These states are calculated without spin–orbit coupling, which would split Cs 5p and Rb 4p.", "The remaining notes are on the crystal's structure and ground state.", "Without a U, r²SCAN can turn an insulating oxide or halide with moments into a metal.", "r²SCAN can give a metal moments that are too large, or that the real one lacks, and can choose the wrong order."], "caution": "The crystal's structure or ground state is in some doubt; see the notes after the results.", "structure": {"cell": {"a": 9.061}, "sites": [["Cs", "8c", 0.25, 0.25, 0.25], ["Rb", "2a", 0, 0, 0], ["U", "6b", 0, 0.5, 0.5], ["O", "12d", 0.25, 0, 0.5], ["O", "12e", 0.2951, 0, 0]], "relaxed_in": "r²SCAN", "starting_structure": "a calculated one from the Alexandria database"}, "values": {"filled_shells": {"Cs 5p": {"electrons_per_atom": 5.9, "centre_eV": -6.56, "lower_mark_eV": -6.8, "upper_mark_eV": -5.1}, "Rb 4p": {"electrons_per_atom": 5.9, "centre_eV": -8.99, "lower_mark_eV": -9.1, "upper_mark_eV": -8.2}, "U 6d": {"electrons_per_atom": 1.8, "centre_eV": -3.12, "lower_mark_eV": -5.7, "upper_mark_eV": -1.5}, "U 5f": {"electrons_per_atom": 2.6, "centre_eV": -1.86, "lower_mark_eV": -2.8, "upper_mark_eV": -0.6}, "O 2p": {"electrons_per_atom": 4.6, "centre_eV": -2.02, "lower_mark_eV": -3.5, "upper_mark_eV": -0.5}}, "states_at_the_fermi_level_per_eV_per_atom": 0.52, "mean_states_per_eV_per_atom_in_ranges_from_the_fermi_level": {"−1.5 to 0 eV": 0.82, "−0.3 to 0 eV": 0.61, "0 to 0.3 eV": 0.17, "0 to 1.5 eV": 0.033}, "shares_at_the_fermi_level_percent": {"O 2p": 84, "U 5f": 8, "U 6d": 1, "the rest": 7}, "states_at_the_fermi_level_per_eV_per_atom_of_its_element": {"U 6d": 0.019, "U 5f": 0.28, "O 2p": 0.73}}, "ground_state": {"method": "r²SCAN", "program": "our DFT code", "energy_above_hull_meV_per_atom": 58, "magnetic_order": "ferromagnetic"}, "notes_on_the_results": {"notes": ["Within 1.5 eV of the Fermi level the density of states, per eV and atom and averaged over about 0.1 eV, is highest (1.08) at −1.00 eV. Within 1.5 eV of the Fermi level it is lowest (0.000) at +1.15 eV.", "The remaining notes are on the crystal's structure and ground state.", "The ground state's Fermi level lies less than 0.1 eV below a gap of about 2.1 eV, with 1 hole between them for every 20 atoms. A functional without exact exchange, or a high symmetry, can spread out a carrier that the real crystal traps.", "The moments vanish in a run with spin–orbit coupling, so the magnetic order that is given may exist only without it.", "The run with spin–orbit coupling was repeated from larger moments and by direct minimisation, which found no state that keeps the moments. No other order of spins was started."]}, "run_times": {"this_property": ["Our DFT code, r²SCAN single point with density of states (20 atoms, 6×6×6 k-mesh, 10×10×10 k-mesh for the density of states, spin-polarised): 71 s on 16 vCPUs (Intel Xeon)."]}}